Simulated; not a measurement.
{"material": "amorphous SiO₂/largely crystalline HfO₂ with an oxide layer of 75% La and 25% Zr", "family": "dipole layers between amorphous silica and largely crystalline hafnia", "design": {"dopant": "La", "codopant": "Zr", "share": 25}, "added_cations_1e14_per_cm2": {"La": 5.44, "Zr": 1.81}, "method": "Learned potentials made this structure. NEP89 quenched the two films, and PET-MAD relaxed them, and then, with every mass set to 25 u, melted the middle of the stack at 5000 K, held it at 3200 K for 4.5 ps, cooled it to 1400 K in 9 ps and then to 100 K, and relaxed it. r²SCAN at 500 eV (PAW, Γ point, dipole correction) then relaxed it for up to 12 steps, towards 0.12 eV/Å. Atoms tagged 0 stayed where the potentials put them, and those tagged 2 moved as one body. The undoped stacks' and crystalline oxides' values were calculated beforehand in the DFT code, with the same PAW files. A threshold shift is the vacuum step of a blank, which is the same stack with a layer of HfO₂, less this stack's.", "check_against_measurements": "This method missed its check: for six elements, differences between mean shifts were 0.32 V off, where 0.25 was allowed and predicting no change gives 0.44. That supports a large change's direction, and not its size. The other quantities are unchecked. No measured shift was compared for Zr.", "limits": "There is no silicon channel, gate metal or fixed charge, and the layer was put at the interface by hand. The potentials have no explicit long-range electrostatics. PET-MAD's energies favour large dipoles more than r²SCAN's do, so it probably exaggerates differences between layers. The slab's free faces can set its gap. The melt's height is fixed by an assumed volume for each oxide, which the added thickness mostly repeats.", "note": "This is one small glass. Its step scatters from glass to glass by 0.6 to 1.2 V, depending on the layer, so only the mean of many is a prediction. A state's shares are as the DFT code divides it among the atoms, and another division would give other shares.", "zero_of_the_shifts": "The blank only adds HfO₂ to HfO₂, which should shift nothing, yet its vacuum step lies 0.26 ± 0.05 V from that of the stack with no layer, for an unknown cause. So the zero of these shifts is unsure by about that much, and those from the blank were mostly more negative than the measured ones.", "threshold_shift_of_all_cells_V": {"mean": -0.582, "standard_error": 0.071, "cells": 128, "mean_from_the_stack_with_no_layer": -0.317}, "r2SCAN": {"vacuum_step_hafnia_less_silica_eV": -0.875, "slab_gap_eV": 3.822, "highest_filled_state_shares": {"O": 0.95, "Si": 0.0, "Hf": 0.05, "La": 0.0, "Zr": 0.0}, "lowest_empty_state_shares": {"O": 0.41, "Si": 0.01, "Hf": 0.42, "La": 0.13, "Zr": 0.04}, "threshold_shift_V": -0.401, "largest_force_left_eV_per_angstrom": 0.106, "dopants": {"La": {"effective_coordination_number": 5.27, "oxygen_bond_angstrom": 2.414, "share_of_its_oxygens_on_Si": 0.37, "share_of_its_oxygens_on_Hf": 0.7}, "Zr": {"effective_coordination_number": 5.01, "oxygen_bond_angstrom": 2.066, "share_of_its_oxygens_on_Si": 0.45, "share_of_its_oxygens_on_Hf": 0.64}}, "Si_O_Si_bridges": 40, "oxygens_on_one_Si": 16, "O_O_bonds": 0}, "structure_from_the_learned_potentials": {"cell_angstrom": [10.5, 10.5, 30.0], "elements": "O O O O O O Si O Si Si Si O O O O O Si Si Si O O O O O O Si Si Si O O O Si O O O O Si O O O O Si O O O O Si Si O O Si Si O O Si O O O O O Si Si Si Si O O O Si O O O Si O O Hf O O Hf Hf Hf O O O Hf O O O O Hf O O O Hf O O Hf O O O O Hf O Hf O O Hf O O O O O O Hf Hf Hf O Hf Hf O O O Hf Hf O Hf O O O Hf O Hf O O O O O O O O Hf Hf O O Hf O La O O O La O O Zr La O La O La O O O O O Zr La", "tags": "010001100100101110101101100111011110100001101111011100001100000110101010222211121121122122122121222111221222211122111111122211121211212121222211111111111111111111111", "positions_angstrom": [[2.609, 7.785, 8.514], [1.369, 1.945, 9.98], [5.663, 5.964, 8.731], [4.306, 8.141, 6.565], [8.296, 1.01, 6.402], [7.54, 4.556, 10.985], [1.66, 1.021, 13.529], [8.242, 5.737, 7.726], [5.286, 4.387, 8.664], [8.633, 3.378, 11.177], [10.488, 8.053, 6.679], [6.395, 3.799, 7.655], [1.971, 0.416, 11.994], [2.153, 3.563, 5.945], [5.131, 3.713, 10.112], [0.976, 7.162, 10.614], [1.666, 5.864, 11.328], [8.825, 5.439, 6.239], [1.282, 8.122, 9.342], [3.838, 4.085, 8.002], [5.241, 0.71, 10.786], [1.501, 9.678, 9.747], [0.274, 1.742, 6.235], [0.202, 0.512, 13.928], [3.55, 10.206, 20.919], [6.728, 1.001, 6.732], [0.624, 3.317, 6.48], [0.002, 0.853, 19.281], [7.721, 6.969, 10.008], [9.979, 0.197, 10.945], [6.477, 1.127, 8.36], [5.964, 0.108, 9.516], [0.873, 5.524, 12.718], [7.556, 10.067, 9.886], [10.204, 9.068, 15.981], [6.797, 8.0, 7.75], [0.836, 3.48, 9.627], [1.538, 8.068, 6.162], [9.853, 0.628, 8.43], [2.889, 5.972, 6.49], [6.051, 10.086, 6.308], [4.442, 8.036, 15.031], [9.978, 3.82, 10.414], [4.785, 4.361, 5.586], [4.988, 9.571, 14.881], [1.849, 4.54, 10.335], [1.085, 0.449, 10.631], [8.833, 0.59, 9.809], [9.567, 6.902, 5.941], [8.235, 1.998, 10.41], [4.298, 0.546, 15.029], [7.402, 6.14, 11.356], [9.976, 4.324, 5.91], [4.895, 9.647, 8.63], [7.15, 6.618, 8.543], [6.222, 2.207, 5.748], [8.918, 0.944, 19.034], [3.219, 6.321, 11.47], [7.487, 4.775, 5.476], [0.604, 3.731, 8.034], [3.409, 4.463, 6.468], [5.507, 8.925, 7.312], [6.265, 3.812, 6.034], [4.45, 6.134, 12.504], [4.242, 1.07, 16.596], [0.049, 7.833, 8.331], [7.434, 4.604, 14.793], [2.859, 7.511, 6.93], [5.898, 6.452, 11.872], [9.984, 9.557, 6.33], [2.108, 2.566, 13.345], [9.77, 0.587, 6.823], [8.882, 3.594, 22.51], [1.889, 8.845, 22.516], [7.132, 10.258, 22.995], [3.632, 1.199, 24.524], [0.022, 4.694, 15.341], [2.009, 3.608, 20.329], [3.871, 2.99, 17.217], [5.384, 2.346, 24.098], [4.18, 4.678, 16.161], [6.113, 3.248, 16.996], [3.638, 8.89, 24.475], [8.572, 8.753, 20.339], [6.176, 2.021, 19.744], [1.885, 6.123, 22.707], [7.135, 6.449, 24.519], [8.724, 8.737, 18.179], [7.134, 5.008, 22.994], [1.885, 3.595, 22.512], [9.11, 6.99, 14.992], [5.387, 3.592, 22.511], [3.633, 10.258, 22.998], [0.774, 2.246, 19.516], [8.884, 8.843, 22.513], [6.15, 5.291, 16.185], [0.135, 6.449, 24.521], [5.382, 0.871, 22.709], [7.134, 1.2, 24.52], [7.595, 6.137, 17.314], [8.848, 10.457, 16.902], [2.118, 2.956, 16.352], [8.883, 2.346, 24.095], [3.635, 3.641, 24.469], [2.878, 7.259, 20.127], [1.886, 7.594, 24.099], [1.884, 0.873, 22.708], [0.133, 1.201, 24.522], [3.636, 6.447, 24.52], [1.871, 4.667, 18.619], [8.542, 3.698, 18.748], [7.369, 7.192, 20.332], [0.134, 10.26, 22.998], [3.634, 5.008, 22.993], [9.432, 7.27, 16.966], [8.789, 2.022, 16.503], [5.355, 3.674, 20.43], [7.4, 2.184, 18.193], [3.693, 4.833, 20.915], [8.814, 3.295, 12.808], [0.378, 0.319, 17.75], [5.385, 7.595, 24.095], [1.884, 2.346, 24.097], [0.133, 8.891, 24.473], [4.989, 6.895, 20.253], [3.716, 2.793, 19.251], [5.208, 8.196, 18.974], [8.884, 0.87, 22.707], [2.004, 9.093, 20.4], [5.382, 8.843, 22.51], [7.831, 5.494, 19.245], [5.586, 5.332, 19.068], [5.385, 6.12, 22.705], [0.156, 7.918, 20.354], [7.132, 8.892, 24.47], [0.952, 7.45, 17.562], [7.134, 3.642, 24.471], [7.184, 9.993, 20.814], [0.131, 3.642, 24.468], [0.134, 5.01, 22.994], [8.885, 7.595, 24.098], [8.885, 6.122, 22.707], [7.052, 4.635, 20.929], [1.042, 6.363, 19.442], [5.091, 1.617, 14.099], [4.165, 2.524, 11.667], [3.029, 8.186, 15.822], [0.282, 10.395, 20.573], [2.581, 9.618, 18.53], [5.098, 10.389, 19.127], [8.108, 10.371, 14.951], [4.089, 7.266, 13.634], [1.665, 9.188, 16.846], [2.338, 4.55, 14.554], [5.559, 7.112, 15.714], [9.407, 9.111, 13.719], [4.325, 4.628, 13.093], [0.06, 3.521, 17.335], [6.929, 0.33, 17.49], [9.738, 5.952, 18.541], [8.489, 6.566, 12.472], [0.541, 4.956, 20.816], [2.707, 0.319, 14.614], [9.235, 5.257, 13.907], [7.397, 2.12, 14.57]]}, "structure_after_r2SCAN": {"cell_angstrom": [10.5, 10.5, 30.0], "elements": "O O O O O O Si O Si Si Si O O O O O Si Si Si O O O O O O Si Si Si O O O Si O O O O Si O O O O Si O O O O Si Si O O Si Si O O Si O O O O O Si Si Si Si O O O Si O O O Si O O Hf O O Hf Hf Hf O O O Hf O O O O Hf O O O Hf O O Hf O O O O Hf O Hf O O Hf O O O O O O Hf Hf Hf O Hf Hf O O O Hf Hf O Hf O O O Hf O Hf O O O O O O O O Hf Hf O O Hf O La O O O La O O Zr La O La O La O O O O O Zr La", "tags": "010001100100101110101101100111011110100001101111011100001100000110101010222211121121122122122121222111221222211122111111122211121211212121222211111111111111111111111", "positions_angstrom": [[2.609, 7.785, 8.514], [1.368, 1.986, 9.972], [5.663, 5.964, 8.731], [4.306, 8.141, 6.565], [8.296, 1.01, 6.402], [7.581, 4.477, 11.001], [1.952, 0.99, 13.469], [8.242, 5.737, 7.726], [5.286, 4.387, 8.664], [8.741, 3.36, 11.136], [10.488, 8.053, 6.679], [6.395, 3.799, 7.655], [2.101, 0.393, 11.898], [2.153, 3.563, 5.945], [5.185, 3.701, 10.092], [1.071, 7.235, 10.651], [1.828, 5.906, 11.267], [8.825, 5.439, 6.239], [1.29, 8.156, 9.327], [3.838, 4.085, 8.002], [5.355, 0.597, 10.815], [1.511, 9.729, 9.657], [0.274, 1.742, 6.235], [0.515, 0.534, 13.948], [4.239, 9.917, 20.63], [6.728, 1.001, 6.732], [0.624, 3.317, 6.48], [0.603, 0.635, 19.006], [7.808, 6.93, 9.973], [10.044, 0.171, 10.955], [6.477, 1.127, 8.36], [6.022, 0.059, 9.498], [1.112, 5.525, 12.686], [7.622, 10.034, 9.834], [10.817, 8.843, 15.671], [6.797, 8.0, 7.75], [0.889, 3.529, 9.61], [1.538, 8.068, 6.162], [9.853, 0.628, 8.43], [2.889, 5.972, 6.49], [6.051, 10.086, 6.308], [4.988, 7.919, 14.853], [10.024, 3.909, 10.354], [4.785, 4.361, 5.586], [5.456, 9.452, 14.497], [1.917, 4.613, 10.247], [1.143, 0.48, 10.594], [8.887, 0.56, 9.807], [9.567, 6.902, 5.941], [8.325, 1.978, 10.394], [4.706, 0.388, 14.767], [7.559, 6.077, 11.319], [9.976, 4.324, 5.91], [4.895, 9.647, 8.63], [7.15, 6.618, 8.543], [6.222, 2.207, 5.748], [9.517, 0.74, 18.761], [3.384, 6.368, 11.37], [7.487, 4.775, 5.476], [0.604, 3.731, 8.034], [3.409, 4.463, 6.468], [5.507, 8.925, 7.312], [6.265, 3.812, 6.034], [4.624, 6.1, 12.382], [4.692, 0.86, 16.349], [0.049, 7.833, 8.331], [7.877, 4.486, 14.746], [2.859, 7.511, 6.93], [6.085, 6.482, 11.848], [9.984, 9.557, 6.33], [2.401, 2.533, 13.285], [9.77, 0.587, 6.823], [9.57, 3.341, 22.209], [2.577, 8.592, 22.216], [7.82, 10.005, 22.694], [4.32, 0.946, 24.223], [0.382, 4.947, 15.411], [2.668, 3.361, 20.055], [4.36, 2.839, 16.973], [6.072, 2.093, 23.797], [4.673, 4.577, 16.014], [6.6, 2.985, 16.747], [4.326, 8.637, 24.174], [9.258, 8.564, 20.034], [6.762, 1.762, 19.504], [2.573, 5.87, 22.406], [7.823, 6.196, 24.218], [9.433, 8.496, 17.883], [7.822, 4.755, 22.693], [2.573, 3.342, 22.212], [9.436, 6.993, 14.708], [6.075, 3.339, 22.21], [4.322, 10.005, 22.697], [1.383, 2.021, 19.271], [9.572, 8.59, 22.212], [6.646, 5.194, 16.166], [0.824, 6.196, 24.22], [6.071, 0.618, 22.408], [7.822, 0.947, 24.219], [8.247, 6.021, 17.096], [9.43, 10.224, 16.613], [2.61, 2.823, 16.079], [9.571, 2.093, 23.794], [4.324, 3.388, 24.168], [3.573, 7.037, 19.793], [2.574, 7.341, 23.798], [2.573, 0.62, 22.408], [0.822, 0.948, 24.221], [4.324, 6.194, 24.219], [2.568, 4.398, 18.312], [9.061, 3.479, 18.481], [8.005, 7.009, 20.041], [0.822, 10.006, 22.697], [4.323, 4.755, 22.692], [10.106, 6.989, 16.619], [9.319, 1.828, 16.262], [6.02, 3.461, 20.138], [7.955, 1.937, 17.948], [4.364, 4.584, 20.605], [9.079, 3.237, 12.725], [0.952, 0.173, 17.445], [6.073, 7.342, 23.794], [2.572, 2.092, 23.796], [0.822, 8.638, 24.172], [5.717, 6.729, 19.92], [4.34, 2.516, 18.982], [5.874, 8.006, 18.625], [9.572, 0.617, 22.406], [2.651, 8.832, 20.135], [6.071, 8.59, 22.209], [8.543, 5.331, 18.981], [6.279, 5.141, 18.673], [6.073, 5.867, 22.404], [0.849, 7.641, 20.055], [7.82, 8.638, 24.169], [1.607, 7.248, 17.266], [7.822, 3.389, 24.17], [7.9, 9.776, 20.549], [0.819, 3.389, 24.167], [0.822, 4.757, 22.694], [9.573, 7.342, 23.797], [9.573, 5.869, 22.406], [7.666, 4.472, 20.623], [1.751, 6.13, 19.106], [5.459, 1.537, 13.9], [4.359, 2.432, 11.673], [3.768, 8.163, 15.866], [0.878, 10.123, 20.258], [3.111, 9.518, 18.312], [5.556, 10.22, 18.702], [8.562, 10.181, 14.734], [4.274, 7.116, 13.617], [2.212, 9.064, 16.617], [2.735, 4.586, 14.527], [6.151, 6.961, 15.397], [9.84, 8.994, 13.443], [4.49, 4.58, 12.91], [0.558, 3.319, 17.159], [7.507, 0.094, 17.237], [10.436, 5.657, 18.249], [8.741, 6.433, 12.344], [1.235, 4.729, 20.505], [3.101, 0.176, 14.376], [9.59, 5.219, 13.792], [7.8, 1.99, 14.464]]}, "run_times": ["melt and quench of 2 cells with the learned potential PET-MAD, 64 runs (165 atoms): 2,070 to 5,464 s each on 4 vCPUs (AMD EPYC, Intel Xeon).", "r²SCAN relaxation, 128 runs (165 atoms): 116 to 907 s each on 16 vCPUs (AMD EPYC, Intel Xeon).", "HSE06 single point, 4 runs (165 atoms): 551 to 879 s each on 16 vCPUs (AMD EPYC, Intel Xeon)."]}